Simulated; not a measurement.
{"formula": "LaZn2P2", "space_group": "P-3m1", "property": "plasma frequency and Fermi velocity", "method": {"name": "r²SCAN", "program": "The DFT code and BoltzTraP2 26.3.1", "known_error": "In our tests on 28 metals, its plasma frequencies missed the measured ones by 13% in the median and were mostly too high, most of all in the magnets Fe and FeSn, at 1.7 and 2.6 times the measured."}, "notes": ["BoltzTraP2 interpolated the bands from 656 irreducible k-points. The sums over the Fermi surface are at 300 K, without spin–orbit coupling. The plasma frequency is Drude's, unscreened. All electrons are taken to have one mean free path λ, which isn't calculated. Correlations that make electrons heavier are left out."], "values": {"plasma_frequency_eV": 4.0, "rms_fermi_velocity_1e5_m_per_s": 5.73, "resistivity_times_mean_free_path_1e-16_ohm_m2": 18.1, "lowest_plasma_frequency_eV": 1.56, "highest_plasma_frequency_eV": 4.77, "resistivity_times_mean_free_path_along_best_axis_1e-16_ohm_m2": 12.9, "resistivity_times_mean_free_path_along_worst_axis_1e-16_ohm_m2": 101}, "structure": {"cell": {"a": 4.113, "c": 6.851}, "sites": [["La", "1a", 0, 0, 0], ["Zn", "2d", "1/3", "2/3", 0.3605], ["P", "2d", "1/3", "2/3", 0.7225]], "relaxed_in": "r²SCAN", "starting_structure": "a calculated one, made by putting other elements into a structure from the Materials Project or the Crystallography Open Database and relaxing it with the learned potential PET-OMat"}, "ground_state": {"method": "r²SCAN", "program": "dft", "energy_above_hull_meV_per_atom": 46, "magnetic_order": "none"}, "notes_on_the_results": {"notes": ["The plasma frequency is 4.77 eV in the ab plane and 1.56 along c, with a root mean square of 4.00. On their own k-mesh, these sums have 0.37 states per eV and atom at the Fermi level.", "The resistivity times λ is 12.9 × 10⁻¹⁶ Ω m² in the ab plane and 101 along c, with a harmonic mean of 18.1."]}, "run_times": {"this_property": ["r²SCAN single point with band energies, 4 runs (5 atoms, 450 k-points): from 9 s (bands at 94 k-points) to 26 s (bands at 320 k-points) on 4 vCPUs (AMD EPYC), summing to 70 s.", "r²SCAN single point with band energies (5 atoms, 450 k-points, bands at 656 k-points): 11 s on 16 vCPUs (AMD EPYC).", "BoltzTraP2, band interpolation and Boltzmann transport, 3 runs (5 atoms, 2 bands): from 3 s (94 irreducible k-points) to 5 s (656 irreducible k-points) on 4 vCPUs (Intel Xeon), summing to 11 s.", "Together these used 8.3 vCPU-minutes."]}}